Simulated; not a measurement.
{"formula": "Mn2Rh9Zn", "space_group": "P4/mmm", "property": "electric field gradients and quadrupole couplings", "method": {"name": "r²SCAN", "program": "dft", "known_error": "In our tests on 74 crystals, none a known magnet or with a U, 83 quadrupole couplings lay typically 10% from the measured ones, but small ones can be far off, and in four salts with nearly degenerate d orbitals Fe's Mössbauer splittings were mostly 1.6 to 3 times too large."}, "notes": ["The gradients are for atoms at rest. Vzz is the tensor's principal value of largest size. A coupling is the size of eQVzz/h, for the isotope's tabulated quadrupole moment Q (Stone, IAEA, INDC(NDS)-0833, 2021). A site's number counts its element's sites in the structure's order.", "The remaining notes are on the crystal's structure and ground state.", "r²SCAN can give a metal moments that are too large, or that the real one lacks, and can choose the wrong order."], "caution": "Some of these results are doubtful; see the notes after them.", "structure": {"cell": {"a": 3.803, "c": 11.355}, "sites": [["Mn", "2g", 0, 0, 0.3321], ["Rh", "1c", 0.5, 0.5, 0], ["Rh", "2e", 0, 0.5, 0.5], ["Rh", "2h", 0.5, 0.5, 0.3339], ["Rh", "4i", 0, 0.5, 0.1675], ["Zn", "1a", 0, 0, 0]], "relaxed_in": "r²SCAN", "starting_structure": "a calculated one from the Alexandria database"}, "values": {"sites": {"Mn": {"Vzz_1e21_V_per_m2": -0.4, "asymmetry": 0.02, "Vzz_axis": "at right angles to c", "isotope": "55Mn", "quadrupole_coupling_size_MHz": 3.19, "highest_NQR_line_MHz": 0.957}, "Rh1": {"Vzz_1e21_V_per_m2": null}, "Rh2": {"Vzz_1e21_V_per_m2": -0.86, "asymmetry": 0.22}, "Rh3": {"Vzz_1e21_V_per_m2": 0.39, "asymmetry": 0.06}, "Rh4": {"Vzz_1e21_V_per_m2": null}, "Zn": {"Vzz_1e21_V_per_m2": 0.31, "asymmetry": 0.24, "isotope": "67Zn", "quadrupole_coupling_size_MHz": 0.921, "highest_NQR_line_MHz": 0.273}}}, "ground_state": {"method": "r²SCAN", "program": "dft", "energy_above_hull_meV_per_atom": 48, "magnetic_order": "antiferromagnetic"}, "notes_on_the_results": {"notes": ["In 10²¹ V/m², Vzz comes out as −0.28 (asymmetry 0.49) at Rh1 and −0.47 (asymmetry 0.78) at Rh4. That isn't given as a value, since it changes much with the k-points.", "By Löwdin's projections, Mn's d orbitals hold 5.52 electrons, and dxy + dx²−y² − (dxz + dyz)/2 − dz² is −0.02, with z along the axis of Vzz. These counts move charge from anions to cations, so they compare only between sites with like neighbours, and to about 0.03 electron. A positive imbalance makes Vzz more positive, but uneven p orbitals, which aren't counted, often outweigh it.", "At Rh2, Rh3 and Zn, a coarser mesh of k-points may change the gradient by up to a quarter, or by 0.04 × 10²¹ V/m² where it is small.", "The gradients are those of the magnetic state, whose order, uneven filling of the orbitals or slight distortion can give a site a gradient or an asymmetry that the structure's symmetry forbids. Where it makes a site's atoms differ, the largest is given. Vzz runs from −0.86 to −0.18 at Rh2 and from −0.47 to −0.17 at Rh4. An NQR line leaves out the hyperfine field of that order, which would split it.", "The remaining notes are on the crystal's structure and ground state.", "In its magnetic order, a distortion strains the crystal by up to 0.2%, which is averaged out in the structure that is given."]}, "run_times": {"this_property": ["r²SCAN single point with electric field gradients, 2 runs (24 atoms, spin-polarised): 89 s (270 k-points) and 2.5 min (576 k-points) on 16 vCPUs (Intel Xeon).", "r²SCAN single point (24 atoms, 300 k-points, spin-polarised): 59 s on 16 vCPUs (AMD EPYC).", "Together these used 79 vCPU-minutes."]}}